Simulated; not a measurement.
{"formula": "Li2ReO3", "space_group": "R-3c", "property": "band gap and magnetic moments under pressure", "method": {"name": "r²SCAN, from cells of slightly less and more volume with the shape and atoms relaxed, at 0 K", "program": "dft", "known_error": "In our tests of r²SCAN on nine mostly stiff crystals without moments, the gap's dE/d ln V was on average 1.0 eV from the measured one and its dE/dP 7 meV per GPa, though a soft crystal's error per GPa can be many times that, and those tests say nothing of a magnet's slopes."}, "notes": ["The slopes leave out spin–orbit coupling, which can change them.", "The remaining notes are on the crystal's structure and ground state.", "A measured crystal that otherwise matches it is reported with a distortion to a lower symmetry, which the calculated one lacks.", "A real form can lie above another if it is made at high pressure or temperature. DFT can also misrank two forms, as r²SCAN puts rutile above anatase, and hcp Co above bcc.", "With spin–orbit coupling a gap in r²SCAN is usually too narrow, so it needn't be nearer the real one than the gap without.", "The magnetic orders were compared without spin–orbit coupling, which is strong on Re, and can change which is lowest.", "r²SCAN can choose the wrong magnetic order, or give one to a crystal that really has none."], "caution": "The crystal's structure or ground state is in some doubt; see the notes after the results.", "values": {"gap_slope_with_pressure_meV_per_GPa": -9.2, "gap_slope_with_log_volume_eV": 1.58, "least_direct_gap_slope_with_log_volume_eV": 1.64, "log_moment_slope_with_log_volume": 0.41, "hydrostatic_bulk_modulus_GPa": 172}, "structure": {"cell": {"a": 4.959, "c": 14.816}, "sites": [["Li", "12c", 0, 0, 0.1756], ["Re", "6b", 0, 0, 0], ["O", "18e", 0.3515, 0, 0.25]], "relaxed_in": "r²SCAN", "starting_structure": "a measured one from the Crystallography Open Database"}, "ground_state": {"method": "r²SCAN", "program": "dft", "energy_above_hull_meV_per_atom": 123, "band_gap_eV": 1.34, "band_gap_with_spin_orbit_eV": 0.95, "magnetic_order": "antiferromagnetic"}, "notes_on_the_results": {"notes": ["With 2% less and more volume (steps of 0.02 in ln V), and the shape and atoms relaxed, in the same magnetic order, the pressure changes by +3.60 and −3.27 GPa, which is a bulk modulus of 172 GPa. Each 1% of volume changes a by 0.38% and c by 0.25%.", "The r²SCAN gap changes by −33 meV when squeezed and by +31 meV when stretched, so dE/d ln V is 1.58 eV and dE/dP is −9.2 meV per GPa.", "The least direct gap changes by −34 meV when squeezed and by +32 meV when stretched, so its dE/d ln V is 1.64 eV and its dE/dP is −9.5 meV per GPa.", "The integral of the spin density's size, which is 0.38 μB per atom, changes by −0.84% when squeezed and by +0.79% when stretched, so d ln m/d ln V is 0.41.", "The remaining notes are on the crystal's structure and ground state.", "The crystal's relaxation began in space group R3c with 12 atoms in the primitive cell, and ended within 0.03 Å of the higher symmetry of space group R-3c.", "Another structure of this formula, one built by analogy with a form of Li₂MnO₃, in space group C2/m, lies 96 meV per atom below the crystal.", "Without a U, the gap in r²SCAN of a compound with moments on an open d shell can be several times too narrow."]}, "run_times": {"this_property": ["r²SCAN relaxation in a fixed cell, 5 runs (12 atoms, 432 k-points, spin-polarised): from 14 s (4 steps) to 28 s (5 steps) on 16 vCPUs (Intel Xeon), summing to 1.8 min.", "r²SCAN single point with band energies, 3 runs (12 atoms, 432 k-points, spin-polarised): from 7 s to 8 s (both of those: bands at 53 k-points) on 16 vCPUs, summing to 23 s.", "Together these used 34 vCPU-minutes."]}}